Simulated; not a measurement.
{"formula": "Ti3CuAl2N", "space_group": "Fd-3m", "property": "optical response and colour of a metal", "method": {"name": "r²SCAN", "program": "dft", "known_error": "In our tests on 21 metals, its reflectance near 633 nm missed the measured one by 4 percentage points in the median, but by 19 to 28 in copper, TiN and AuAl₂, and in an earlier test by 38 in VN."}, "notes": ["The spectrum is that of independent particles, without local fields or spin–orbit coupling. The free electrons' damping isn't calculated, but taken as 0.1 eV. The transitions between bands are smeared by 0.1 eV, and their lifetimes, which would smooth peaks and dips, are left out.", "A reflectance is a flat surface's at normal incidence, and the colour is that of its mirror reflection in daylight. They and ε are means over polarisations. The film is free-standing and has that mean ε, and the sunlight is AM1.5G. The sphere is far smaller than the wavelength, and a value for a range is a mean over photon energy. The dip is the lowest clear local minimum from 390 to 750 nm, and its place is only rough.", "The lowest plasmon is taken as the first energy at which ε₁ rises through zero with an ε₂ under 2, or under 5 if that zero is sharp. The strongest peak of energy loss can lie far higher. Over 8 eV ε₁ often grazes zero, so the plasmon can be many eV wide, and another zero could have counted. Its energy hasn't been tested against measurement."], "values": {"unscreened_plasma_energy_of_free_electrons_eV": 1.62, "lowest_plasmon_eV": 16.35, "interband_onset_eV": null, "reflectance_percent": {"450 nm": 45, "550 nm": 53, "633 nm": 52, "650 nm": 53}, "permittivity_at_633_nm": {"ε1": 2.9, "ε2": 21}, "dip_in_reflectance": {"wavelength_nm": 410, "reflectance_percent": 43}, "interband_ε2": {"0.5 eV": 54, "0.75 eV": 44, "1 eV": 41, "1.25 eV": 25, "1.5 eV": 22, "2 eV": 22, "3 eV": 13, "5 eV": 12}, "colour_CIELAB": {"L*": 77, "a*": 2, "b*": 7, "C*": 7}, "sunlight_absorbed_by_an_opaque_piece_percent": 46, "daylight_through_a_10_nm_film_percent": 25, "absorption_of_a_small_sphere_in_water_um2_per_um3": {"400 to 700 nm": 15, "700 to 1350 nm": 4.8}, "mean_interband_ε2_from_800_to_2500_nm": 35}, "structure": {"origin_choice": 2, "cell": {"a": 11.407}, "sites": [["Ti", "48f", 0.4443, 0.125, 0.125], ["Cu", "16c", 0, 0, 0], ["Al", "32e", 0.2084, 0.2084, 0.2084], ["N", "16d", 0.5, 0.5, 0.5]], "relaxed_in": "r²SCAN", "starting_structure": "a guess, made by putting other elements into another crystal's structure, and relaxing or resizing it with learned potentials"}, "ground_state": {"method": "r²SCAN", "program": "dft", "energy_above_hull_meV_per_atom": 0, "magnetic_order": "none"}, "notes_on_the_results": {"notes": ["The mean ε₁ first rises through zero at 0.40 eV, but with an ε₂ of 69 that is too damped to count as a plasmon. The lowest zero that is sharp, or has little loss, is the plasmon at 16.35 eV.", "Up to 8 eV, the mean ε₂ of the transitions between bands has a local peak of 12 at 4.9 eV. It is already over 1 at 0.3 eV, the lowest energy that is looked at, so no onset is given. A clear window, in which it stays under 1 just above the plasmon, is looked for only where the plasmon lies under 5 eV.", "Between 0.5 and 5 eV, a small sphere of it in water absorbs with its most prominent peak at 4.38 eV, where its cross-section for each volume is 42 μm² per μm³ and ε is 1.1 + 8.7i. The sphere's plasmon needs ε₁ near −3.5 and a small ε₂."]}, "run_times": {"this_property": ["r²SCAN single point with independent-particle optics (28 atoms, 6×6×6 k-mesh, 310 bands, k·p interpolation between the k-points): 4.3 min on 4 vCPUs (Intel Xeon)."]}}